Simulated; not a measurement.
{"what": "the Al 2p XPS line, atom by atom", "series": ["the Al 2p line in this stack, by the atom's bonds and depth, with typical atoms of the commonest and the most unlike bondings", "the core lines of amorphous Al₂O₃ between electrodes, by the electrode", "the Al 2p line of Al in each bonding at an interface, from that of the amorphous Al₂O₃ there, by the stack"], "stack": "amorphous Al₂O₃ between W(110) electrodes with 6.2 more O per nm²", "model": "The clean cell has 259 atoms and an area of 114 Å², with sides of 10.4 and 11.0 Å. It repeats the electrode and the oxide with no vacuum, so it's a shorted capacitor with two interfaces, whose outer planes of metal are 19.1 Å apart. The electrode is 5 atomic planes of bcc W(110). It has r²SCAN's lattice. The oxide has 7 O atoms beyond its formula for each interface. So thin a glass lies partly in layers along the electrodes. The learned potential PET-MAD melted the oxide and cooled it over 19 ps to its bulk's density, with springs that kept the electrode whole and the layers from mixing. r²SCAN took the lowest of 3 such stacks, tried 14 local disturbances on it (none of the last round lowered it by over 0.06 eV), and relaxed its atoms and period. It is one model, and a real interface has many structures. A barrier comes from a straight line through the oxide's inner potentials, extended towards the metal, though in a glass they can bend. ", "method": "XPS binding energies by ΔSCF in VASP 6.6.1, with plane waves to 420 eV and PAW potentials, in the meta-GGA r²SCAN, the meta-GGA LAK and the GGA PBEsol, each self-consistent. A binding energy is the total energy with one core electron taken from one atom, less the ground state's, with the atoms held. The valence electrons relax about the hole. The hole is spherical and has no spin, and the other core electrons are frozen, so there are no multiplets, spin–orbit splittings, satellites or widths. The structures were relaxed beforehand in our DFT code's r²SCAN. The runs have the one k-point (¼, ¼, 0), 0.2 eV of Gaussian smearing and no spin. The electron goes to the Fermi level, so the cell stays neutral. The hole's periodic images are removed by this study's own model of a Gaussian charge between grounded plates, with the oxide's calculated optical permittivity. The metal's electrons screen the hole, partly on its own atom, whose gain is counted in the bands within about 1 eV of the Fermi level. Holes are made only in the metal and within about 5.5 Å of it, since in so small a cell a further one and its images can pull the oxide's conduction band down to the Fermi level. The PAW files are Al_GW, O and W_sv_GW. Where mixing didn't settle, a run went on by direct minimisation, and any error from FEXCP is that first try's.", "known_errors": "Against measurements, this study's HSE06 values (r²SCAN's at metals) were off on average by 0.32 eV (28.4%) in 55 shifts of atoms at interfaces or defects (with the right sign in 50 of the 51 of 0.3 eV or more), 0.33 eV (12.1%) in 16 shifts between layers (with the right sign in 16 of the 16 of 0.3 eV or more) and 0.42 eV (42% of a typical shift of 1 eV) in 38 lines counted from another element's or from a metal's Fermi level. Our marks are 25% with nine right signs in ten for each of the first two groups, and 0.5 eV for the third. By those, the first misses. Without GeO₂'s values, whose miss led us to change Ge's PAW file, the first group was 0.29 eV (26.6%) off, and the first misses. 49 more measured values have no calculated one. A measured peak's assignment to a bonding is itself often inferred, and some were measured on another shell, as Ga's and Ge's 3d. As a test of the frozen core, HSE06's shifts between gas molecules were set against all-electron ΔSCF in PySCF: Al 2p was, on average over 2 shifts, 0.15 eV (12%) off. The oxide's binding energies include this model's interface dipole, and are probably too high: against 18 measurements, such stacks' barriers for electrons in our DFT code's HSE06 were 0.8 eV off on average (25%) with oxidised interfaces and 1.3 eV (42%) with stoichiometric ones, mostly too low. In r²SCAN, in two stacks on Ru, a 4 × 4 mesh of k-points lowered the metal's line by 0.12 to 0.13 eV, which can be most of a metal atom's shift, and six of the oxide's by up to 0.06 eV (6% of a shift of 1 eV). In four stacks, twice the area moved eight of the oxide's lines by −0.07 to +0.12 eV. It raised most those whose hole draws part of an electron into the oxide, as happens where the barrier is low. ", "conventions": "A shift is positive where the binding energy is higher, and counts from a layer's mean line in the clean stack: Al 2p from that of the amorphous Al₂O₃. A mean line is that of the layer's regular inner atoms, with their mean initial state and the mean screening of up to three of them. In the oxide they are those 3 to 5.5 Å from the metal, which screens them more than it would a thick film, and so unevenly that this zero is uncertain by a few tenths of an eV. A shift's initial-state part is that of the core's Kohn–Sham level in the ground state, and its final-state part is the rest, which comes from how the hole is screened. Each binding energy is calculated as a difference from the same line in a gas, and put on an absolute scale by the measured Al 2p at 79.33 eV in Al(C₅H₇O₂)₃ (as given in Schaaf, Lawrence Berkeley Laboratory preprint LBL-4176, 1975, on an old scale that is probably about 0.2 eV low). A shift uses no measured value. Bader charges are our DFT code's, in r²SCAN, without the hole. Atoms keep their numbers in the clean stack. A depth counts from the plane that divides two layers, which an interface's own atoms can lie on either side of.", "mean_lines": [{"line": "Al 2p", "layer": "amorphous Al₂O₃", "inner_atoms": 24, "of_which_a_hole_counts_in_the_mean": 3, "shift_eV": "the zero", "Al 2p binding energy from the Fermi level, eV": {"r²SCAN": 75.48, "LAK": 75.54, "PBEsol": 75.42}, "standard_deviation_of_their_initial_state_shifts_in_PBEsol_eV": 0.29, "part of the line that is screening by the other layers, in the continuum model, eV": -0.61}], "atoms_with_a_hole": [{"atom": "Al219", "place": "2.1 Å into the amorphous Al₂O₃ from the electrode's outer plane at interface 1", "bonds_angstrom": {"O226": 1.789, "O208": 1.793, "O184": 1.929, "W77": 2.619, "W73": 2.729}, "bader_charge": 2.29, "Al 2p shift, eV": {"r²SCAN": -1.62, "LAK": -1.69, "PBEsol": -1.44}, "parts_of_PBEsol's_shift_eV": {"initial_state": -0.48, "final_state": -0.96}, "Al 2p binding energy from the Fermi level, eV": {"r²SCAN": 73.86, "LAK": 73.85, "PBEsol": 73.98}, "its_gain_of_electrons_with_the_hole_in_r²SCAN": 0.11}, {"atom": "Al91", "place": "3.0 Å into the amorphous Al₂O₃ from the electrode's outer plane at interface 1", "bonds_angstrom": {"O210": 1.797, "O246": 1.799, "O118": 1.818, "O208": 1.926, "O191": 1.927}, "bader_charge": 2.58, "Al 2p shift, eV": {"r²SCAN": -0.55, "LAK": -0.53, "PBEsol": -0.52}, "parts_of_PBEsol's_shift_eV": {"initial_state": -0.38, "final_state": -0.14}, "Al 2p binding energy from the Fermi level, eV": {"r²SCAN": 74.93, "LAK": 75.01, "PBEsol": 74.9}, "its_gain_of_electrons_with_the_hole_in_r²SCAN": 0.03}, {"atom": "Al151", "place": "5.4 Å into the amorphous Al₂O₃ from the electrode's outer plane at interface 2", "bonds_angstrom": {"O133": 1.685, "O134": 1.784, "O183": 1.787, "O222": 1.808}, "bader_charge": 2.57, "Al 2p shift, eV": {"r²SCAN": -0.49, "LAK": -0.52, "PBEsol": -0.47}, "parts_of_PBEsol's_shift_eV": {"initial_state": -0.71, "final_state": 0.24}, "Al 2p binding energy from the Fermi level, eV": {"r²SCAN": 74.99, "LAK": 75.03, "PBEsol": 74.95}, "its_gain_of_electrons_with_the_hole_in_r²SCAN": 0.01}, {"atom": "Al119", "place": "4.6 Å into the amorphous Al₂O₃ from the electrode's outer plane at interface 2", "bonds_angstrom": {"O239": 1.818, "O95": 1.849, "O111": 1.887, "O255": 1.9, "O112": 2.019}, "bader_charge": 2.6, "Al 2p shift, eV": {"r²SCAN": 0.56, "LAK": 0.58, "PBEsol": 0.48}, "parts_of_PBEsol's_shift_eV": {"initial_state": 0.36, "final_state": 0.12}, "Al 2p binding energy from the Fermi level, eV": {"r²SCAN": 76.03, "LAK": 76.12, "PBEsol": 75.9}, "its_gain_of_electrons_with_the_hole_in_r²SCAN": 0.07}, {"atom": "Al227", "place": "3.0 Å into the amorphous Al₂O₃ from the electrode's outer plane at interface 2", "bonds_angstrom": {"O258": 1.751, "O81": 1.764, "O88": 1.774, "O239": 1.776}, "bader_charge": 2.58, "Al 2p shift, eV": {"r²SCAN": -0.05, "LAK": -0.05, "PBEsol": 0.01}, "parts_of_PBEsol's_shift_eV": {"initial_state": -0.02, "final_state": 0.03}, "Al 2p binding energy from the Fermi level, eV": {"r²SCAN": 75.43, "LAK": 75.49, "PBEsol": 75.43}, "its_gain_of_electrons_with_the_hole_in_r²SCAN": 0.02}], "agreement_of_the_functionals_on_those_shifts": {"margin": 0.1, "all methods": {"on_each_atom's_sign": {"agree": 4, "disagree": 0, "too_close_to_tell": 1}, "on_each_pair's_order": {"agree": 9, "disagree": 0, "too_close_to_tell": 1}}, "LAK against r²SCAN": {"on_each_atom's_sign": {"agree": 4, "disagree": 0, "too_close_to_tell": 1}, "on_each_pair's_order": {"agree": 9, "disagree": 0, "too_close_to_tell": 1}, "mean_difference": -0.012, "mean_absolute_difference_as_percent_of_the_mean_size": 4.3, "mean_absolute_difference_in_changes_between_atoms_as_percent_of_their_mean_size": 4.7}, "PBEsol against r²SCAN": {"on_each_atom's_sign": {"agree": 4, "disagree": 0, "too_close_to_tell": 1}, "on_each_pair's_order": {"agree": 9, "disagree": 0, "too_close_to_tell": 1}, "mean_difference": 0.042, "mean_absolute_difference_as_percent_of_the_mean_size": 11.3, "mean_absolute_difference_in_changes_between_atoms_as_percent_of_their_mean_size": 11.5}}, "PBEsol's initial-state shifts of all the Al atoms, with no hole": [{"layer": "amorphous Al₂O₃", "bonded_to": "four O", "atoms": 30, "mean_eV": -0.14, "range_eV": [-0.95, 0.55]}, {"layer": "amorphous Al₂O₃", "bonded_to": "five O", "atoms": 34, "mean_eV": 0.07, "range_eV": [-0.4, 0.92]}, {"layer": "amorphous Al₂O₃", "bonded_to": "six O", "atoms": 1, "mean_eV": 0.37}, {"layer": "amorphous Al₂O₃", "bonded_to": "three O and two W", "atoms": 1, "mean_eV": -0.48}], "median minutes for one hole on 32 CPUs, with each functional starting from the last one's orbitals": {"PBEsol": 10.3, "r²SCAN": 6.2, "LAK": 7.6}, "run_times": ["single points of the ground state in VASP, in PBEsol, then r²SCAN, then LAK (259 atoms): 1,921 s on 32 vCPUs (AMD EPYC).", "single points with a core hole in VASP, in PBEsol, then r²SCAN, then LAK, 5 runs (259 atoms): 983 to 2,053 s each on 32 vCPUs (AMD EPYC, Intel Xeon)."]}